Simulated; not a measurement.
{"formula": "Li2Ga", "space_group": "Cmcm", "property": "optical response and colour of a metal", "method": {"name": "r²SCAN", "program": "dft", "known_error": "In our tests on 21 metals, its reflectance near 633 nm missed the measured one by 4 percentage points in the median, but by 19 to 28 in copper, TiN and AuAl₂, and in an earlier test by 38 in VN."}, "notes": ["The spectrum is that of independent particles, without local fields or spin–orbit coupling. The free electrons' damping isn't calculated, but taken as 0.1 eV. The transitions between bands are smeared by 0.1 eV, and their lifetimes, which would smooth peaks and dips, are left out.", "A reflectance is a flat surface's at normal incidence, and the colour is that of its mirror reflection in daylight. They and ε are means over polarisations. The film is free-standing and has that mean ε, and the sunlight is AM1.5G. The sphere is far smaller than the wavelength, and a value for a range is a mean over photon energy. The dip is the lowest clear local minimum from 390 to 750 nm, and its place is only rough.", "The lowest plasmon is taken as the first energy at which ε₁ rises through zero with an ε₂ under 2, or under 5 if that zero is sharp. The strongest peak of energy loss can lie far higher. Over 8 eV ε₁ often grazes zero, so the plasmon can be many eV wide, and another zero could have counted. Its energy hasn't been tested against measurement."], "structure": {"cell": {"a": 4.505, "b": 9.421, "c": 4.315}, "sites": [["Li", "4c", 0, 0.0872, 0.25], ["Li", "4c", 0, 0.7396, 0.25], ["Ga", "4c", 0, 0.4242, 0.25]], "relaxed_in": "r²SCAN", "starting_structure": "a measured one from the Crystallography Open Database"}, "values": {"unscreened_plasma_energy_of_free_electrons_eV": 5.45, "least_unscreened_plasma_energy_over_polarisations_eV": 4.55, "polarisation_of_plasmon_and_onset": "along c", "lowest_plasmon_eV": 12.36, "interband_onset_eV": null, "reflectance_percent": {"450 nm": 43, "550 nm": 42, "633 nm": 42, "650 nm": 41}, "permittivity_at_633_nm": {"ε1": 7.9, "ε2": 11}, "dip_in_reflectance": {"wavelength_nm": 700, "reflectance_percent": 38}, "interband_ε2": {"0.5 eV": 13, "0.75 eV": 10, "1 eV": 8.9, "1.25 eV": 8.0, "1.5 eV": 8.5, "2 eV": 13, "3 eV": 12, "5 eV": 5.0}, "colour_CIELAB": {"L*": 71, "a*": 0, "b*": -1, "C*": 1}, "sunlight_absorbed_by_an_opaque_piece_percent": 46, "daylight_through_a_10_nm_film_percent": 30, "width_of_hyperbolic_range_eV": 0.0, "absorption_of_a_small_sphere_in_water_um2_per_um3": {"400 to 700 nm": 16, "700 to 1350 nm": 12}, "mean_interband_ε2_from_800_to_2500_nm": 9.3}, "ground_state": {"method": "r²SCAN", "program": "dft", "energy_above_hull_meV_per_atom": 0, "magnetic_order": "none"}, "notes_on_the_results": {"notes": ["The free electrons' plasma energy is 5.45 eV (5.4 along a, 4.6 along b and 6.3 along c). The plasmon is given for light polarised along c, where the crystal conducts best. That polarisation's ε₁ first rises through zero at 1.54 eV, but with an ε₂ of 7.3 that is too damped to count as a plasmon. The lowest zero that is sharp, or has little loss, is the plasmon at 12.36 eV.", "Up to 8 eV, the mean ε₂ of the transitions between bands has local peaks of 16 at 2.2 eV and 16 at 3.6 eV. For light polarised along c, the ε₂ of the transitions between bands is already over 1 at 0.3 eV, the lowest energy that is looked at, so no onset is given. A clear window, in which it stays under 1 just above the plasmon, is looked for only where the plasmon lies under 5 eV.", "At 633 nm, by axis, ε is −1.7 + 5.6i along a, 5.2 + 10i along b and 20 + 18i along c. Depending on the polarisation, it reflects 41% along a, 37% along b and 49% along c, a contrast of 12 points.", "Between 0.5 and 5 eV, a small sphere of it in water absorbs with its most prominent peak at 1.68 eV, where its cross-section for each volume is 17 μm² per μm³ and ε is −4.7 + 7.4i for the polarisation that absorbs most. By 5 eV that cross-section has risen further, to 88. The sphere's plasmon needs ε₁ near −3.5 and a small ε₂.", "From 2.20 eV to 3.81 eV, ε₁ is negative for one polarisation and positive for another, and that is the widest of several such stretches. But to count as hyperbolic it has to be larger in size than ε₂ in both, and no such range is 0.05 eV wide. Within that stretch it comes nearest at 3.51 eV, where ε is 6.0 + 16i along a, −1.7 + 16i along b and −6.6 + 17i along c."]}, "run_times": {"this_property": ["r²SCAN single point with independent-particle optics (6 atoms, 600 k-points, 29 empty bands): 3.4 min on 4 vCPUs (AMD EPYC)."]}}